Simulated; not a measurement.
{"formula": "Ge2AsS2", "space_group": "C2/m", "property": "phonon spectrum", "method": {"name": "harmonic phonons by finite displacements in r²SCAN+rVV10", "program": "Our DFT code for the forces and phonopy 4.13 for the interpolation, with our own scripts for the force constants and sums", "known_error": "In our tests of r²SCAN, 11 of 136 crystals with a measured structure had an imaginary mode, and in 7 crystals whose lowest mode was at 20i to 73i cm⁻¹, VASP's lay within 9 cm⁻¹ of it."}, "notes": ["The force constants are from frozen waves at 6 distinct wavevectors, on a superlattice that is at least 6 Å across.", "The electrons are smeared by 0.15 eV, which weakens any anomaly that comes from the Fermi surface.", "The zone's boundary is listed only where a wave doubles the cell.", "In a metal an imaginary mode can depend on the functional: in our test on a compound without moments, one of about 70i cm⁻¹ in r²SCAN was a real 75 in PBEsol.", "The k-points can move a metal's low modes far: in our tests a denser mesh raised one by half in one metal, and made a large imaginary one real in another.", "The dispersion's lines are in the reciprocal axes of the conventional cell, and run from Γ up to the wave that doubles the primitive cell. A point with * is interpolated, which is least sure for the lowest branches, and can make a real mode imaginary. On a superlattice under 10 Å across, a low mode with * can be off by half or more, as one was in our test of HfVGe.", "A negative frequency is an imaginary one.", "Wavevectors q are in the reciprocal axes of the conventional cell."], "caution": "Some of these results are doubtful; see the notes after them.", "structure": {"cell": {"a": 19.172, "b": 3.482, "c": 7.141, "beta": 97.17}, "sites": [["Ge", "4i", 0.1053, 0, 0.3783], ["Ge", "4i", 0.3371, 0, 0.0869], ["As", "4i", 0.2378, 0, 0.3831], ["S", "4i", 0.0969, 0, 0.759], ["S", "4i", 0.4273, 0, 0.8272]], "relaxed_in": "r²SCAN+rVV10", "starting_structure": "a calculated one from the Alexandria database"}, "values": {"has_imaginary_modes": true, "most_imaginary_frequency_cm-1": -127, "most_imaginary_at": "q = (0, 0, 1/2)", "highest_frequency_cm-1": 351, "optical_frequencies_at_gamma_cm-1": [-106, 46, 46, 49, 58, 58, 61, 79, 87, 90, 113, 113, 129, 167, 175, 196, 246, 252, 257, 257, 284, 296, 297, 313, 326, 339, 348], "frequencies_at_zone_boundary_cm-1": {"q = (0, 0, 1/2)": [-127, -118, -11, 18, 37, 39, 45, 46, 55, 67, 74, 82, 87, 97, 120, 130, 154, 155, 201, 242, 252, 255, 257, 283, 297, 299, 315, 329, 339, 351], "q = (1, 0, 1/2)": [-126, -113, -11, 23, 28, 42, 48, 48, 58, 62, 70, 83, 91, 95, 119, 133, 144, 162, 201, 244, 252, 256, 257, 283, 297, 299, 321, 323, 344, 345], "q = (1, 0, 0)": [-100, 14, 22, 35, 40, 44, 46, 48, 59, 62, 79, 84, 85, 107, 108, 139, 171, 173, 196, 243, 252, 257, 257, 284, 297, 297, 314, 323, 342, 345], "q = (1/2, 1/2, 0)": [-93, -92, 63, 64, 81, 83, 90, 90, 101, 101, 116, 118, 119, 123, 135, 138, 156, 164, 207, 211, 257, 257, 259, 260, 284, 286, 296, 298, 323, 328], "q = (1/2, 1/2, 1/2)": [39, 42, 70, 70, 79, 82, 89, 91, 111, 113, 116, 118, 120, 124, 144, 149, 163, 166, 208, 210, 257, 257, 258, 259, 287, 288, 304, 306, 314, 320]}, "dispersion_cm-1": {"(ζ, 0, 0)": {"ζ = 0": [-106, 0, 0, 0, 46, 47, 49, 58, 58, 61, 79, 87, 90, 113, 113, 129, 167, 175, 196, 246, 252, 257, 257, 284, 296, 297, 313, 326, 339, 348], "ζ = 1/2*": [-103, 10, 15, 22, 42, 45, 49, 54, 60, 61, 79, 84, 88, 110, 110, 135, 169, 174, 196, 245, 252, 257, 257, 284, 296, 297, 313, 325, 340, 347], "ζ = 1": [-100, 14, 22, 35, 40, 44, 46, 48, 59, 62, 79, 84, 85, 107, 108, 139, 171, 173, 196, 243, 252, 257, 257, 284, 297, 297, 314, 323, 342, 345]}, "(0, ζ, 0)": {"ζ = 0": [-106, 0, 0, 0, 46, 47, 49, 58, 58, 61, 79, 87, 90, 113, 113, 129, 167, 175, 196, 246, 252, 257, 257, 284, 296, 297, 313, 326, 339, 348], "ζ = 1/3*": [-107, -67, 41, 54, 59, 61, 71, 81, 83, 112, 113, 124, 126, 130, 141, 145, 145, 168, 197, 225, 260, 261, 270, 274, 288, 290, 293, 294, 320, 325], "ζ = 1/2*": [-94, -91, 63, 64, 82, 82, 88, 91, 100, 102, 115, 118, 119, 123, 135, 138, 156, 164, 207, 211, 257, 257, 259, 260, 284, 286, 295, 298, 323, 328], "ζ = 1": [-100, 14, 22, 35, 40, 44, 46, 48, 59, 62, 79, 84, 85, 107, 108, 139, 171, 173, 196, 243, 252, 257, 257, 284, 297, 297, 314, 323, 342, 345]}, "(0, 0, ζ)": {"ζ = 0": [-106, 0, 0, 0, 46, 47, 49, 58, 58, 61, 79, 87, 90, 113, 113, 129, 167, 175, 196, 246, 252, 257, 257, 284, 296, 297, 313, 326, 339, 348], "ζ = 1/4*": [-115, -61, -8, 14, 33, 43, 47, 50, 60, 64, 74, 81, 91, 95, 117, 123, 160, 168, 199, 244, 252, 256, 257, 283, 296, 298, 314, 328, 339, 349], "ζ = 1/2": [-127, -118, -11, 18, 37, 39, 45, 46, 55, 67, 74, 82, 87, 97, 120, 130, 154, 155, 201, 242, 252, 255, 257, 283, 297, 299, 315, 329, 339, 351]}}, "density_of_states": {"bin_width_cm-1": 20, "percent_of_modes": [1, 3, 7, 9, 9, 8, 7, 4, 4, 2, 3, 2, 6, 7, 10, 5, 5, 1], "percent_imaginary": 7.4}, "mean_frequency_cm-1": null, "zero_point_energy_meV_per_atom": null, "vibrational_entropy_J_per_K_mol_atoms": null, "isochoric_heat_capacity_J_per_K_mol_atoms": null}, "ground_state": {"method": "r²SCAN+rVV10", "program": "our DFT code", "energy_above_hull_meV_per_atom": 197, "magnetic_order": "none"}, "notes_on_the_results": {"notes": ["The imaginary modes weren't calculated again with more k-points, although too few can make one where the bands are steep.", "There are imaginary modes at 5 of the 6 wavevectors that were calculated. The lowest calculated mode is 127i cm⁻¹ at q = (0, 0, 1/2). It has 77% of its kinetic energy on S and 22% on Ge. S moves furthest. So the crystal, as calculated, would distort at 0 K, unless zero-point motion prevents it. Heat can make such a structure stable, which harmonic phonons can't show.", "The sums over the modes don't count as values, since they need every mode to be real. With every imaginary mode, which is 7.4% of all, taken as a real one of the same size, the sums over the zone give a mean frequency of 167 cm⁻¹, a zero-point energy of 31.1 meV per atom, and at 298 K an entropy of 36.7 and a heat capacity of 23.3 J/(K·mol of atoms). The lowest gap in the spectrum runs from 176 to 195 cm⁻¹.", "The remaining notes are on the crystal's structure and ground state.", "Started from a learned potential's guess instead, DFT relaxes the crystal into another form, with space group C2/m and 22.35 Å³ per atom, which is 44 meV per atom lower, and which the energy above the hull doesn't count."]}, "run_times": {"this_property": ["Our DFT code, r²SCAN+rVV10 single point, 83 runs: from 14 s (10 atoms, 264 k-points) to 91 s (20 atoms, 132 k-points) on 16 vCPUs, summing to 51 min.", "phonopy, phonon spectrum and thermal properties from given force constants (10 atoms): 2 s on 4 vCPUs (AMD EPYC).", "phonopy, phonon density of states from given force constants (10 atoms): 2 s on 4 vCPUs (AMD EPYC).", "phonopy, phonon dispersion from given force constants (10 atoms): 2 s on 4 vCPUs (AMD EPYC).", "Together these used 14 vCPU-hours."]}}